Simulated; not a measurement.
{"material": "amorphous Ho₀.₇Tb₀.₃O₁.₅ on GaN", "family": "amorphous insulators on GaN and silicon carbide", "design": {"channel": "GaN", "host": "Ho", "guest": "Tb", "share": 0.3, "nitrogen": 0}, "what": "one periodic stack of amorphous Ho₀.₇Tb₀.₃O₁.₅ and GaN(0001), with two interfaces", "formula": "Ga120Ho28Tb12H18N120O69", "method": "Quenched from the melt with the learned potential PET-MAD, and partly relaxed in r²SCAN (our DFT code) with the channel's inner planes held. The barriers use this stack's line-up, HSE06 edges for the channel, and dielectric-dependent PBE0 edges for the vibrating glass. The channel is two mirrored halves, whose backs are capped with hydrogen and face each other across a gap.", "check_against_measurements": {"summary": "Barriers for holes were compared with 18 photoemission values from three groups, mostly of simple oxides on GaN. A change of insulator within one group's values was 0.63 eV off, against 1.03 eV for predicting no change, but among the metal oxides alone it was hardly better than predicting no change. Barriers for electrons failed the same check (1.6 eV off, no better than no change), and oxynitrides, the interface's own dipole and the other properties are unchecked.", "properties": {"barrier for holes": {"bar": "missed, with an error in a change of 0.63 eV, where 0.5 was allowed and predicting no change gives 1.03", "least_change_taken_as_resolved": "0.65 eV"}}, "failed": {"barrier for electrons": "an error in a change of 1.63 eV, against a bar of 0.50 and 1.60 for predicting no change"}}, "known_limit": "Against 12 measured cases on GaN and SiC, ten of this method's conduction edges were within about 0.8 eV, as often high as low. MgO's was about 3 eV too low, and that of an oxide of Al and Ti 1.5 eV too high. So a change in the barrier for electrons between insulators was no better than predicting none. Where our DFT code holds a lanthanide's 4f shell in the core, it uses pslibrary's PAW files with an added f projector. That projector was set by agreement with VASP, so a repeat in VASP isn't wholly independent.", "caveats": ["The learned potential treated Ho as Y. DFT has Ho with its 4f shell in the core, so the edges leave out any 4f levels.", "The learned potential treated Tb as Y. DFT has Tb with its 4f shell in the core, so the edges leave out any 4f levels.", "By our own rule, a cell is partly crystallised if its cations' strongest Bragg peak is over half a perfect crystal's. Glassy ones have 0.15 to 0.4 of it, and some lie between.", "The hybrid's gaps of these glasses can miss those of real films by about 2 eV either way. Silica's is 9.9 eV against a measured 8.9 (Afanas'ev and Stesmans, 2000), and MgO's barriers on GaN are 2.3 eV for holes and 0.1 for electrons, against a measured 1.2 and 2.8 (Supardan and colleagues, 2019)."], "quench_ps": 13.8, "partly_crystallised": false, "strongest_bragg_peak_of_the_cations": 0.33, "barriers_ev": {"electrons": 1.593, "holes": 0.886}, "r2scan_gap_at_one_k_point_ev": 1.907, "largest_force_left_ev_angstrom": 0.106, "structure_from_learned_potential": {"lattice_angstrom": [[9.567, 5.524, 0.0], [-9.567, 5.524, 0.0], [0.0, 0.0, 45.857]], "sites_fractional": [["Ga", 0.9944, 0.5058, 0.6142], ["Ga", 0.1652, 0.8531, 0.6134], ["Ga", 0.9951, 0.002, 0.6017], ["Ga", 0.1589, 0.3303, 0.6124], ["Ga", 0.3124, 0.6581, 0.6101], ["Ga", 0.3361, 0.1763, 0.6134], ["Ga", 0.5004, 0.5179, 0.6117], ["Ga", 0.6715, 0.8412, 0.6099], ["Ga", 0.4963, 0.9994, 0.6116], ["Ga", 0.656, 0.3382, 0.6131], ["Ga", 0.8334, 0.6684, 0.6121], ["Ga", 0.8277, 0.1769, 0.6121], ["N", 0.1558, 0.6776, 0.5986], ["N", 0.3344, 0.0098, 0.5981], ["N", 0.1662, 0.1678, 0.5975], ["N", 0.3242, 0.4973, 0.5975], ["N", 0.4931, 0.8274, 0.5985], ["N", 0.4946, 0.3447, 0.5981], ["N", 0.6721, 0.6753, 0.5969], ["N", 0.8328, 0.0121, 0.5964], ["N", 0.658, 0.1704, 0.5978], ["N", 0.8274, 0.4995, 0.5984], ["N", 0.9956, 0.8356, 0.5962], ["N", 0.9982, 0.3409, 0.5984], ["Ga", 0.1641, 0.6677, 0.5557], ["Ga", 0.3335, 0.0012, 0.5556], ["Ga", 0.1699, 0.1695, 0.5543], ["Ga", 0.3326, 0.4994, 0.5551], ["Ga", 0.4985, 0.8322, 0.5555], ["Ga", 0.4999, 0.3349, 0.5557], ["Ga", 0.6676, 0.6671, 0.5549], ["Ga", 0.831, 0.0016, 0.5536], ["Ga", 0.6651, 0.1675, 0.5555], ["Ga", 0.8326, 0.4991, 0.5559], ["Ga", 0.9997, 0.8308, 0.5539], ["Ga", 0.9999, 0.3349, 0.5558], ["N", 0.0, 0.5, 0.5413], ["N", 0.1667, 0.8333, 0.5413], ["N", 0.0, 0.0, 0.5413], ["N", 0.1667, 0.3333, 0.5413], ["N", 0.3333, 0.6667, 0.5413], ["N", 0.3333, 0.1667, 0.5413], ["N", 0.5, 0.5, 0.5413], ["N", 0.6667, 0.8333, 0.5413], ["N", 0.5, 0.0, 0.5413], ["N", 0.6667, 0.3333, 0.5413], ["N", 0.8333, 0.6667, 0.5413], ["N", 0.8333, 0.1667, 0.5413], ["Ga", 0.0, 0.5, 0.4986], ["Ga", 0.1667, 0.8333, 0.4986], ["Ga", 0.0, 0.0, 0.4986], ["Ga", 0.1667, 0.3333, 0.4986], ["Ga", 0.3333, 0.6667, 0.4986], ["Ga", 0.3333, 0.1667, 0.4986], ["Ga", 0.5, 0.5, 0.4986], ["Ga", 0.6667, 0.8333, 0.4986], ["Ga", 0.5, 0.0, 0.4986], ["Ga", 0.6667, 0.3333, 0.4986], ["Ga", 0.8333, 0.6667, 0.4986], ["Ga", 0.8333, 0.1667, 0.4986], ["N", 0.1667, 0.6667, 0.4846], ["N", 0.3333, 1.0, 0.4846], ["N", 0.1667, 0.1667, 0.4846], ["N", 0.3333, 0.5, 0.4846], ["N", 0.5, 0.8333, 0.4846], ["N", 0.5, 0.3333, 0.4846], ["N", 0.6667, 0.6667, 0.4846], ["N", 0.8333, 1.0, 0.4846], ["N", 0.6667, 0.1667, 0.4846], ["N", 0.8333, 0.5, 0.4846], ["N", 0.0, 0.8333, 0.4846], ["N", 1.0, 0.3333, 0.4846], ["Ga", 0.1667, 0.6667, 0.4419], ["Ga", 0.3333, 1.0, 0.4419], ["Ga", 0.1667, 0.1667, 0.4419], ["Ga", 0.3333, 0.5, 0.4419], ["Ga", 0.5, 0.8333, 0.4419], ["Ga", 0.5, 0.3333, 0.4419], ["Ga", 0.6667, 0.6667, 0.4419], ["Ga", 0.8333, 1.0, 0.4419], ["Ga", 0.6667, 0.1667, 0.4419], ["Ga", 0.8333, 0.5, 0.4419], ["Ga", 0.0, 0.8333, 0.4419], ["Ga", 1.0, 0.3333, 0.4419], ["N", 0.0, 0.5, 0.428], ["N", 0.1667, 0.8333, 0.428], ["N", 0.0, 0.0, 0.428], ["N", 0.1667, 0.3333, 0.428], ["N", 0.3333, 0.6667, 0.428], ["N", 0.3333, 0.1667, 0.428], ["N", 0.5, 0.5, 0.428], ["N", 0.6667, 0.8333, 0.428], ["N", 0.5, 0.0, 0.428], ["N", 0.6667, 0.3333, 0.428], ["N", 0.8333, 0.6667, 0.428], ["N", 0.8333, 0.1667, 0.428], ["Ga", 0.0, 0.5, 0.3853], ["Ga", 0.1667, 0.8333, 0.3853], ["Ga", 0.0, 0.0, 0.3853], ["Ga", 0.1667, 0.3333, 0.3853], ["Ga", 0.3333, 0.6667, 0.3853], ["Ga", 0.3333, 0.1667, 0.3853], ["Ga", 0.5, 0.5, 0.3853], ["Ga", 0.6667, 0.8333, 0.3853], ["Ga", 0.5, 0.0, 0.3853], ["Ga", 0.6667, 0.3333, 0.3853], ["Ga", 0.8333, 0.6667, 0.3853], ["Ga", 0.8333, 0.1667, 0.3853], ["N", 0.1667, 0.6667, 0.3713], ["N", 0.3333, 1.0, 0.3713], ["N", 0.1667, 0.1667, 0.3713], ["N", 0.3333, 0.5, 0.3713], ["N", 0.5, 0.8333, 0.3713], ["N", 0.5, 0.3333, 0.3713], ["N", 0.6667, 0.6667, 0.3713], ["N", 0.8333, 1.0, 0.3713], ["N", 0.6667, 0.1667, 0.3713], ["N", 0.8333, 0.5, 0.3713], ["N", 0.0, 0.8333, 0.3713], ["N", 1.0, 0.3333, 0.3713], ["H", 0.3333, 1.0, 0.3491], ["H", 0.1667, 0.1667, 0.3491], ["H", 0.3333, 0.5, 0.3491], ["H", 0.5, 0.8333, 0.3491], ["H", 0.6667, 0.6667, 0.3491], ["H", 0.6667, 0.1667, 0.3491], ["H", 0.8333, 0.5, 0.3491], ["H", 0.0, 0.8333, 0.3491], ["H", 1.0, 0.3333, 0.3491], ["Ga", 0.0049, 0.4982, 0.9984], ["Ga", 0.1686, 0.8332, 0.9982], ["Ga", 0.0011, 0.9974, 0.9977], ["Ga", 0.1686, 0.3327, 0.9971], ["Ga", 0.337, 0.6661, 0.0086], ["Ga", 0.3354, 0.1655, 0.9985], ["Ga", 0.5041, 0.4971, 0.9995], ["Ga", 0.6696, 0.8341, 0.0026], ["Ga", 0.5, 0.9984, 0.9998], ["Ga", 0.6706, 0.3314, 0.9988], ["Ga", 0.8366, 0.6654, 0.9996], ["Ga", 0.8369, 0.1619, 0.9999], ["N", 0.1685, 0.6661, 0.0137], ["N", 0.3331, 0.9988, 0.0136], ["N", 0.1689, 0.1672, 0.0124], ["N", 0.3362, 0.4977, 0.0139], ["N", 0.5012, 0.8342, 0.0157], ["N", 0.5027, 0.3302, 0.0135], ["N", 0.6686, 0.6641, 0.0143], ["N", 0.8384, 0.9987, 0.0148], ["N", 0.6692, 0.1633, 0.0137], ["N", 0.8381, 0.4984, 0.0132], ["N", 0.0025, 0.8325, 0.0135], ["N", 0.0043, 0.3332, 0.0132], ["Ga", 0.1643, 0.6668, 0.0571], ["Ga", 0.333, 0.0001, 0.056], ["Ga", 0.1667, 0.1664, 0.0554], ["Ga", 0.3334, 0.4969, 0.0572], ["Ga", 0.5019, 0.8357, 0.0582], ["Ga", 0.5004, 0.3322, 0.0561], ["Ga", 0.6672, 0.6658, 0.0566], ["Ga", 0.8354, 0.0008, 0.0568], ["Ga", 0.6674, 0.1666, 0.0561], ["Ga", 0.8336, 0.4995, 0.056], ["Ga", 0.0001, 0.8338, 0.0559], ["Ga", 0.0009, 0.3335, 0.0559], ["N", 0.0, 0.5, 0.0706], ["N", 0.1667, 0.8333, 0.0706], ["N", 0.0, 0.0, 0.0706], ["N", 0.1667, 0.3333, 0.0706], ["N", 0.3333, 0.6667, 0.0706], ["N", 0.3333, 0.1667, 0.0706], ["N", 0.5, 0.5, 0.0706], ["N", 0.6667, 0.8333, 0.0706], ["N", 0.5, 0.0, 0.0706], ["N", 0.6667, 0.3333, 0.0706], ["N", 0.8333, 0.6667, 0.0706], ["N", 0.8333, 0.1667, 0.0706], ["Ga", 0.0, 0.5, 0.1133], ["Ga", 0.1667, 0.8333, 0.1133], ["Ga", 0.0, 0.0, 0.1133], ["Ga", 0.1667, 0.3333, 0.1133], ["Ga", 0.3333, 0.6667, 0.1133], ["Ga", 0.3333, 0.1667, 0.1133], ["Ga", 0.5, 0.5, 0.1133], ["Ga", 0.6667, 0.8333, 0.1133], ["Ga", 0.5, 0.0, 0.1133], ["Ga", 0.6667, 0.3333, 0.1133], ["Ga", 0.8333, 0.6667, 0.1133], ["Ga", 0.8333, 0.1667, 0.1133], ["N", 0.1667, 0.6667, 0.1272], ["N", 0.3333, 1.0, 0.1272], ["N", 0.1667, 0.1667, 0.1272], ["N", 0.3333, 0.5, 0.1272], ["N", 0.5, 0.8333, 0.1272], ["N", 0.5, 0.3333, 0.1272], ["N", 0.6667, 0.6667, 0.1272], ["N", 0.8333, 1.0, 0.1272], ["N", 0.6667, 0.1667, 0.1272], ["N", 0.8333, 0.5, 0.1272], ["N", 0.0, 0.8333, 0.1272], ["N", 1.0, 0.3333, 0.1272], ["Ga", 0.1667, 0.6667, 0.1699], ["Ga", 0.3333, 1.0, 0.1699], ["Ga", 0.1667, 0.1667, 0.1699], ["Ga", 0.3333, 0.5, 0.1699], ["Ga", 0.5, 0.8333, 0.1699], ["Ga", 0.5, 0.3333, 0.1699], ["Ga", 0.6667, 0.6667, 0.1699], ["Ga", 0.8333, 1.0, 0.1699], ["Ga", 0.6667, 0.1667, 0.1699], ["Ga", 0.8333, 0.5, 0.1699], ["Ga", 0.0, 0.8333, 0.1699], ["Ga", 1.0, 0.3333, 0.1699], ["N", 0.0, 0.5, 0.1839], ["N", 0.1667, 0.8333, 0.1839], ["N", 0.0, 0.0, 0.1839], ["N", 0.1667, 0.3333, 0.1839], ["N", 0.3333, 0.6667, 0.1839], ["N", 0.3333, 0.1667, 0.1839], ["N", 0.5, 0.5, 0.1839], ["N", 0.6667, 0.8333, 0.1839], ["N", 0.5, 0.0, 0.1839], ["N", 0.6667, 0.3333, 0.1839], ["N", 0.8333, 0.6667, 0.1839], ["N", 0.8333, 0.1667, 0.1839], ["Ga", 0.0, 0.5, 0.2265], ["Ga", 0.1667, 0.8333, 0.2265], ["Ga", 0.0, 0.0, 0.2265], ["Ga", 0.1667, 0.3333, 0.2265], ["Ga", 0.3333, 0.6667, 0.2265], ["Ga", 0.3333, 0.1667, 0.2265], ["Ga", 0.5, 0.5, 0.2265], ["Ga", 0.6667, 0.8333, 0.2265], ["Ga", 0.5, 0.0, 0.2265], ["Ga", 0.6667, 0.3333, 0.2265], ["Ga", 0.8333, 0.6667, 0.2265], ["Ga", 0.8333, 0.1667, 0.2265], ["N", 0.1667, 0.6667, 0.2405], ["N", 0.3333, 1.0, 0.2405], ["N", 0.1667, 0.1667, 0.2405], ["N", 0.3333, 0.5, 0.2405], ["N", 0.5, 0.8333, 0.2405], ["N", 0.5, 0.3333, 0.2405], ["N", 0.6667, 0.6667, 0.2405], ["N", 0.8333, 1.0, 0.2405], ["N", 0.6667, 0.1667, 0.2405], ["N", 0.8333, 0.5, 0.2405], ["N", 0.0, 0.8333, 0.2405], ["N", 1.0, 0.3333, 0.2405], ["H", 0.3333, 1.0, 0.2627], ["H", 0.1667, 0.1667, 0.2627], ["H", 0.3333, 0.5, 0.2627], ["H", 0.5, 0.8333, 0.2627], ["H", 0.6667, 0.6667, 0.2627], ["H", 0.6667, 0.1667, 0.2627], ["H", 0.8333, 0.5, 0.2627], ["H", 0.0, 0.8333, 0.2627], ["H", 1.0, 0.3333, 0.2627], ["O", 0.0255, 0.504, 0.9575], ["Tb", 0.1393, 0.4468, 0.6809], ["O", 0.6697, 0.6251, 0.8913], ["O", 0.8469, 0.4898, 0.8412], ["O", 0.546, 0.3806, 0.8394], ["O", 0.3015, 0.4423, 0.8914], ["O", 0.0101, 0.8227, 0.9001], ["Ho", 0.6947, 0.048, 0.8634], ["Ho", 0.9438, 0.2125, 0.798], ["O", 0.1075, 0.5904, 0.7125], ["Ho", 0.679, 0.3164, 0.8118], ["Tb", 0.2924, 0.3211, 0.7441], ["Ho", 0.284, 0.8284, 0.8687], ["O", 0.0094, 0.9962, 0.9577], ["O", 0.7439, 0.7939, 0.7577], ["O", 0.0143, 0.3308, 0.9023], ["O", 0.3584, 0.7133, 0.7652], ["O", 0.4541, 0.2566, 0.7143], ["O", 0.6221, 0.1337, 0.7021], ["O", 0.618, 0.1885, 0.8509], ["O", 0.4422, 0.6715, 0.9219], ["Ho", 0.207, 0.7641, 0.747], ["O", 0.0548, 0.5879, 0.7755], ["Ho", 0.477, 0.4085, 0.6804], ["O", 0.5067, 0.4911, 0.9597], ["O", 0.155, 0.6482, 0.8987], ["O", 0.7785, 0.4225, 0.7248], ["Tb", 0.5139, 0.1556, 0.9321], ["Ho", 0.4769, 0.7706, 0.6646], ["O", 0.7556, 0.0382, 0.8163], ["Ho", 0.7609, 0.7538, 0.68], ["O", 0.5035, 0.2466, 0.7814], ["Tb", 0.541, 0.5224, 0.8097], ["O", 0.8591, 0.1596, 0.9604], ["O", 0.1031, 0.868, 0.7697], ["O", 0.9853, 0.5061, 0.655], ["O", 0.9609, 0.8489, 0.8274], ["Ho", 0.2123, 0.5243, 0.9269], ["Tb", 0.4002, 0.167, 0.8602], ["Ho", 0.6019, 0.2296, 0.7432], ["Ho", 0.5656, 0.8956, 0.9286], ["O", 0.1312, 0.2819, 0.6514], ["O", 0.804, 0.1896, 0.6507], ["O", 0.6816, 0.122, 0.9099], ["O", 0.6173, 0.5879, 0.7083], ["O", 0.1576, 0.8184, 0.9585], ["O", 0.292, 0.9705, 0.8353], ["Tb", 0.7925, 0.8733, 0.8036], ["Tb", 0.2206, 0.5541, 0.8024], ["O", 0.1608, 0.1244, 0.7197], ["O", 0.1464, 0.6566, 0.8354], ["Ho", 0.9894, 0.6596, 0.9313], ["O", 0.6793, 0.3165, 0.9591], ["O", 0.2702, 0.6239, 0.6498], ["O", 0.9383, 0.2852, 0.7033], ["Ho", 0.3499, 0.3388, 0.9296], ["Tb", 0.8485, 0.3165, 0.9343], ["Ho", 0.518, 0.6942, 0.741], ["Ho", 0.4831, 0.642, 0.8727], ["O", 0.6292, 0.3511, 0.6528], ["O", 0.697, 0.8766, 0.6494], ["O", 0.3385, 0.1953, 0.6541], ["O", 0.4837, 0.982, 0.9602], ["Tb", 0.97, 0.6625, 0.8104], ["O", 0.4808, 0.504, 0.7633], ["O", 0.5917, 0.8376, 0.7038], ["Ho", 0.7652, 0.0568, 0.6878], ["O", 0.8309, 0.659, 0.9595], ["O", 0.52, 0.5832, 0.6499], ["O", 0.6565, 0.8371, 0.9637], ["O", 0.0522, 0.3601, 0.8328], ["O", 0.7548, 0.5545, 0.7906], ["Ho", 0.6666, 0.6791, 0.9384], ["O", 0.3146, 0.4436, 0.7055], ["O", 0.8675, 0.6868, 0.6513], ["O", 0.7983, 0.2705, 0.7744], ["Ho", 0.7904, 0.3497, 0.679], ["O", 0.9938, 0.052, 0.7823], ["Ho", 0.8571, 0.8367, 0.8732], ["O", 0.9218, 0.742, 0.7137], ["Ho", 0.9707, 0.4144, 0.7439], ["O", 0.7499, 0.8886, 0.9089], ["O", 0.2358, 0.1941, 0.837], ["O", 0.3454, 0.0085, 0.899], ["Ho", 0.4092, 0.0657, 0.6825], ["O", 0.1543, 0.9118, 0.6513], ["Ho", 0.0099, 0.4835, 0.8675], ["Tb", 0.7476, 0.5896, 0.744], ["O", 0.1586, 0.155, 0.907], ["O", 0.2597, 0.8837, 0.7057], ["Ho", 0.1709, 0.9858, 0.9298], ["O", 0.9134, 0.0641, 0.8689], ["O", 0.1279, 0.3652, 0.7675], ["O", 0.3803, 0.5571, 0.8289], ["O", 0.4728, 0.9597, 0.6507], ["Ho", 0.1212, 0.1004, 0.674], ["Ho", 0.685, 0.4482, 0.8776], ["Ho", 0.1292, 0.2582, 0.8675], ["O", 0.1956, 0.3602, 0.9575], ["Ho", 0.0608, 0.7226, 0.6807], ["O", 0.4949, 0.8513, 0.8726], ["Ho", 0.9884, 0.9418, 0.7403], ["Tb", 0.1581, 0.0147, 0.8091], ["O", 0.3415, 0.1632, 0.9574], ["Tb", 0.9384, 0.088, 0.925], ["O", 0.8604, 0.4751, 0.9027], ["O", 0.6674, 0.7228, 0.8368], ["O", 0.496, 0.3025, 0.9013], ["O", 0.9093, 0.9735, 0.6927]]}, "structure_after_r2scan": {"lattice_angstrom": [[9.567, 5.524, 0.0], [-9.567, 5.524, 0.0], [0.0, 0.0, 45.857]], "sites_fractional": [["Ga", 0.9936, 0.5027, 0.6148], ["Ga", 0.1649, 0.8508, 0.6139], ["Ga", 0.9957, 0.0005, 0.6023], ["Ga", 0.1592, 0.327, 0.6129], ["Ga", 0.3118, 0.6556, 0.611], ["Ga", 0.337, 0.1738, 0.6141], ["Ga", 0.501, 0.5163, 0.6128], ["Ga", 0.6723, 0.8395, 0.6104], ["Ga", 0.4965, 0.9972, 0.6123], ["Ga", 0.6568, 0.3368, 0.6141], ["Ga", 0.834, 0.6668, 0.6128], ["Ga", 0.8275, 0.1745, 0.6126], ["N", 0.1556, 0.6749, 0.5991], ["N", 0.3346, 0.0074, 0.5985], ["N", 0.1674, 0.1659, 0.5977], ["N", 0.3246, 0.4957, 0.5981], ["N", 0.4932, 0.8253, 0.599], ["N", 0.4955, 0.3432, 0.5988], ["N", 0.672, 0.6733, 0.5973], ["N", 0.833, 0.0104, 0.5967], ["N", 0.6582, 0.1688, 0.5983], ["N", 0.8277, 0.4977, 0.5988], ["N", 0.996, 0.834, 0.5964], ["N", 0.9986, 0.3386, 0.5989], ["Ga", 0.1641, 0.6675, 0.5561], ["Ga", 0.3336, 0.0011, 0.5559], ["Ga", 0.17, 0.1693, 0.5545], ["Ga", 0.3327, 0.4993, 0.5556], ["Ga", 0.4984, 0.832, 0.5558], ["Ga", 0.5, 0.3349, 0.5562], ["Ga", 0.6676, 0.6667, 0.5552], ["Ga", 0.8312, 0.0016, 0.5538], ["Ga", 0.6649, 0.1675, 0.5559], ["Ga", 0.8325, 0.4989, 0.5562], ["Ga", 0.9996, 0.8305, 0.5541], ["Ga", 0.0001, 0.3348, 0.5561], ["N", 0.0, 0.5, 0.5413], ["N", 0.1667, 0.8333, 0.5413], ["N", 0.0, 0.0, 0.5413], ["N", 0.1667, 0.3333, 0.5413], ["N", 0.3333, 0.6667, 0.5413], ["N", 0.3333, 0.1667, 0.5413], ["N", 0.5, 0.5, 0.5413], ["N", 0.6667, 0.8333, 0.5413], ["N", 0.5, 0.0, 0.5413], ["N", 0.6667, 0.3333, 0.5413], ["N", 0.8333, 0.6667, 0.5413], ["N", 0.8333, 0.1667, 0.5413], ["Ga", 0.0, 0.5, 0.4986], ["Ga", 0.1667, 0.8333, 0.4986], ["Ga", 0.0, 0.0, 0.4986], ["Ga", 0.1667, 0.3333, 0.4986], ["Ga", 0.3333, 0.6667, 0.4986], ["Ga", 0.3333, 0.1667, 0.4986], ["Ga", 0.5, 0.5, 0.4986], ["Ga", 0.6667, 0.8333, 0.4986], ["Ga", 0.5, 0.0, 0.4986], ["Ga", 0.6667, 0.3333, 0.4986], ["Ga", 0.8333, 0.6667, 0.4986], ["Ga", 0.8333, 0.1667, 0.4986], ["N", 0.1667, 0.6667, 0.4846], ["N", 0.3333, 1.0, 0.4846], ["N", 0.1667, 0.1667, 0.4846], ["N", 0.3333, 0.5, 0.4846], ["N", 0.5, 0.8333, 0.4846], ["N", 0.5, 0.3333, 0.4846], ["N", 0.6667, 0.6667, 0.4846], ["N", 0.8333, 1.0, 0.4846], ["N", 0.6667, 0.1667, 0.4846], ["N", 0.8333, 0.5, 0.4846], ["N", 0.0, 0.8333, 0.4846], ["N", 1.0, 0.3333, 0.4846], ["Ga", 0.1667, 0.6667, 0.4419], ["Ga", 0.3333, 1.0, 0.4419], ["Ga", 0.1667, 0.1667, 0.4419], ["Ga", 0.3333, 0.5, 0.4419], ["Ga", 0.5, 0.8333, 0.4419], ["Ga", 0.5, 0.3333, 0.4419], ["Ga", 0.6667, 0.6667, 0.4419], ["Ga", 0.8333, 1.0, 0.4419], ["Ga", 0.6667, 0.1667, 0.4419], ["Ga", 0.8333, 0.5, 0.4419], ["Ga", 0.0, 0.8333, 0.4419], ["Ga", 1.0, 0.3333, 0.4419], ["N", 0.0, 0.5, 0.428], ["N", 0.1667, 0.8333, 0.428], ["N", 0.0, 0.0, 0.428], ["N", 0.1667, 0.3333, 0.428], ["N", 0.3333, 0.6667, 0.428], ["N", 0.3333, 0.1667, 0.428], ["N", 0.5, 0.5, 0.428], ["N", 0.6667, 0.8333, 0.428], ["N", 0.5, 0.0, 0.428], ["N", 0.6667, 0.3333, 0.428], ["N", 0.8333, 0.6667, 0.428], ["N", 0.8333, 0.1667, 0.428], ["Ga", 0.0, 0.5, 0.3853], ["Ga", 0.1667, 0.8333, 0.3853], ["Ga", 0.0, 0.0, 0.3853], ["Ga", 0.1667, 0.3333, 0.3853], ["Ga", 0.3333, 0.6667, 0.3853], ["Ga", 0.3333, 0.1667, 0.3853], ["Ga", 0.5, 0.5, 0.3853], ["Ga", 0.6667, 0.8333, 0.3853], ["Ga", 0.5, 0.0, 0.3853], ["Ga", 0.6667, 0.3333, 0.3853], ["Ga", 0.8333, 0.6667, 0.3853], ["Ga", 0.8333, 0.1667, 0.3853], ["N", 0.1667, 0.6667, 0.3713], ["N", 0.3333, 1.0, 0.3713], ["N", 0.1667, 0.1667, 0.3713], ["N", 0.3333, 0.5, 0.3713], ["N", 0.5, 0.8333, 0.3713], ["N", 0.5, 0.3333, 0.3713], ["N", 0.6667, 0.6667, 0.3713], ["N", 0.8333, 1.0, 0.3713], ["N", 0.6667, 0.1667, 0.3713], ["N", 0.8333, 0.5, 0.3713], ["N", 0.0, 0.8333, 0.3713], ["N", 1.0, 0.3333, 0.3713], ["H", 0.3333, 1.0, 0.3491], ["H", 0.1667, 0.1667, 0.3491], ["H", 0.3333, 0.5, 0.3491], ["H", 0.5, 0.8333, 0.3491], ["H", 0.6667, 0.6667, 0.3491], ["H", 0.6667, 0.1667, 0.3491], ["H", 0.8333, 0.5, 0.3491], ["H", 0.0, 0.8333, 0.3491], ["H", 1.0, 0.3333, 0.3491], ["Ga", 0.0059, 0.4963, 0.9985], ["Ga", 0.1688, 0.8312, 0.9983], ["Ga", 0.0023, 0.9954, 0.9978], ["Ga", 0.17, 0.3312, 0.9972], ["Ga", 0.3379, 0.6648, 0.008], ["Ga", 0.3361, 0.1631, 0.9985], ["Ga", 0.505, 0.495, 0.9994], ["Ga", 0.6709, 0.8318, 0.0021], ["Ga", 0.5011, 0.9956, 0.9999], ["Ga", 0.6711, 0.3286, 0.999], ["Ga", 0.8378, 0.6631, 0.9995], ["Ga", 0.8385, 0.1602, 0.0001], ["N", 0.1693, 0.6645, 0.0137], ["N", 0.3342, 0.9968, 0.0135], ["N", 0.17, 0.1655, 0.0124], ["N", 0.3376, 0.4967, 0.0139], ["N", 0.5032, 0.8321, 0.0155], ["N", 0.5034, 0.3279, 0.0135], ["N", 0.67, 0.6622, 0.0141], ["N", 0.8391, 0.9963, 0.0147], ["N", 0.6703, 0.161, 0.0138], ["N", 0.8389, 0.496, 0.0132], ["N", 0.0031, 0.8304, 0.0136], ["N", 0.0057, 0.3318, 0.0134], ["Ga", 0.1646, 0.6667, 0.0569], ["Ga", 0.333, 0.9999, 0.0559], ["Ga", 0.1669, 0.1662, 0.0553], ["Ga", 0.3336, 0.4969, 0.057], ["Ga", 0.502, 0.8354, 0.0579], ["Ga", 0.5004, 0.3319, 0.056], ["Ga", 0.6674, 0.6656, 0.0564], ["Ga", 0.8353, 0.0003, 0.0566], ["Ga", 0.6675, 0.1663, 0.0561], ["Ga", 0.8338, 0.4994, 0.0558], ["Ga", 0.0, 0.8335, 0.0559], ["Ga", 0.001, 0.3333, 0.0558], ["N", 0.0, 0.5, 0.0706], ["N", 0.1667, 0.8333, 0.0706], ["N", 0.0, 0.0, 0.0706], ["N", 0.1667, 0.3333, 0.0706], ["N", 0.3333, 0.6667, 0.0706], ["N", 0.3333, 0.1667, 0.0706], ["N", 0.5, 0.5, 0.0706], ["N", 0.6667, 0.8333, 0.0706], ["N", 0.5, 0.0, 0.0706], ["N", 0.6667, 0.3333, 0.0706], ["N", 0.8333, 0.6667, 0.0706], ["N", 0.8333, 0.1667, 0.0706], ["Ga", 0.0, 0.5, 0.1133], ["Ga", 0.1667, 0.8333, 0.1133], ["Ga", 0.0, 0.0, 0.1133], ["Ga", 0.1667, 0.3333, 0.1133], ["Ga", 0.3333, 0.6667, 0.1133], ["Ga", 0.3333, 0.1667, 0.1133], ["Ga", 0.5, 0.5, 0.1133], ["Ga", 0.6667, 0.8333, 0.1133], ["Ga", 0.5, 0.0, 0.1133], ["Ga", 0.6667, 0.3333, 0.1133], ["Ga", 0.8333, 0.6667, 0.1133], ["Ga", 0.8333, 0.1667, 0.1133], ["N", 0.1667, 0.6667, 0.1272], ["N", 0.3333, 1.0, 0.1272], ["N", 0.1667, 0.1667, 0.1272], ["N", 0.3333, 0.5, 0.1272], ["N", 0.5, 0.8333, 0.1272], ["N", 0.5, 0.3333, 0.1272], ["N", 0.6667, 0.6667, 0.1272], ["N", 0.8333, 1.0, 0.1272], ["N", 0.6667, 0.1667, 0.1272], ["N", 0.8333, 0.5, 0.1272], ["N", 0.0, 0.8333, 0.1272], ["N", 1.0, 0.3333, 0.1272], ["Ga", 0.1667, 0.6667, 0.1699], ["Ga", 0.3333, 1.0, 0.1699], ["Ga", 0.1667, 0.1667, 0.1699], ["Ga", 0.3333, 0.5, 0.1699], ["Ga", 0.5, 0.8333, 0.1699], ["Ga", 0.5, 0.3333, 0.1699], ["Ga", 0.6667, 0.6667, 0.1699], ["Ga", 0.8333, 1.0, 0.1699], ["Ga", 0.6667, 0.1667, 0.1699], ["Ga", 0.8333, 0.5, 0.1699], ["Ga", 0.0, 0.8333, 0.1699], ["Ga", 1.0, 0.3333, 0.1699], ["N", 0.0, 0.5, 0.1839], ["N", 0.1667, 0.8333, 0.1839], ["N", 0.0, 0.0, 0.1839], ["N", 0.1667, 0.3333, 0.1839], ["N", 0.3333, 0.6667, 0.1839], ["N", 0.3333, 0.1667, 0.1839], ["N", 0.5, 0.5, 0.1839], ["N", 0.6667, 0.8333, 0.1839], ["N", 0.5, 0.0, 0.1839], ["N", 0.6667, 0.3333, 0.1839], ["N", 0.8333, 0.6667, 0.1839], ["N", 0.8333, 0.1667, 0.1839], ["Ga", 0.0, 0.5, 0.2265], ["Ga", 0.1667, 0.8333, 0.2265], ["Ga", 0.0, 0.0, 0.2265], ["Ga", 0.1667, 0.3333, 0.2265], ["Ga", 0.3333, 0.6667, 0.2265], ["Ga", 0.3333, 0.1667, 0.2265], ["Ga", 0.5, 0.5, 0.2265], ["Ga", 0.6667, 0.8333, 0.2265], ["Ga", 0.5, 0.0, 0.2265], ["Ga", 0.6667, 0.3333, 0.2265], ["Ga", 0.8333, 0.6667, 0.2265], ["Ga", 0.8333, 0.1667, 0.2265], ["N", 0.1667, 0.6667, 0.2405], ["N", 0.3333, 1.0, 0.2405], ["N", 0.1667, 0.1667, 0.2405], ["N", 0.3333, 0.5, 0.2405], ["N", 0.5, 0.8333, 0.2405], ["N", 0.5, 0.3333, 0.2405], ["N", 0.6667, 0.6667, 0.2405], ["N", 0.8333, 1.0, 0.2405], ["N", 0.6667, 0.1667, 0.2405], ["N", 0.8333, 0.5, 0.2405], ["N", 0.0, 0.8333, 0.2405], ["N", 1.0, 0.3333, 0.2405], ["H", 0.3333, 1.0, 0.2627], ["H", 0.1667, 0.1667, 0.2627], ["H", 0.3333, 0.5, 0.2627], ["H", 0.5, 0.8333, 0.2627], ["H", 0.6667, 0.6667, 0.2627], ["H", 0.6667, 0.1667, 0.2627], ["H", 0.8333, 0.5, 0.2627], ["H", 0.0, 0.8333, 0.2627], ["H", 1.0, 0.3333, 0.2627], ["O", 0.0277, 0.5005, 0.9577], ["Tb", 0.1423, 0.4413, 0.6816], ["O", 0.6689, 0.6134, 0.8916], ["O", 0.8477, 0.4791, 0.8416], ["O", 0.5481, 0.3682, 0.8396], ["O", 0.3034, 0.4334, 0.8917], ["O", 0.0026, 0.8179, 0.9018], ["Ho", 0.6959, 0.0362, 0.864], ["Ho", 0.9448, 0.2013, 0.7984], ["O", 0.102, 0.5795, 0.713], ["Ho", 0.6811, 0.305, 0.8123], ["Tb", 0.2886, 0.3089, 0.7444], ["Ho", 0.2883, 0.8169, 0.8687], ["O", 0.0118, 0.9904, 0.958], ["O", 0.7391, 0.7773, 0.7574], ["O", 0.019, 0.3271, 0.9021], ["O", 0.3577, 0.6994, 0.7642], ["O", 0.459, 0.2491, 0.7149], ["O", 0.6214, 0.122, 0.7026], ["O", 0.6209, 0.177, 0.8514], ["O", 0.4414, 0.6601, 0.9222], ["Ho", 0.2062, 0.7505, 0.7465], ["O", 0.0557, 0.5774, 0.7752], ["Ho", 0.4798, 0.4, 0.6811], ["O", 0.5102, 0.4854, 0.9598], ["O", 0.1547, 0.6413, 0.8987], ["O", 0.7802, 0.4082, 0.7256], ["Tb", 0.5143, 0.1438, 0.932], ["Ho", 0.4802, 0.7704, 0.6649], ["O", 0.7623, 0.0277, 0.8178], ["Ho", 0.7579, 0.7464, 0.6809], ["O", 0.5059, 0.2284, 0.7824], ["Tb", 0.5415, 0.5114, 0.8102], ["O", 0.8661, 0.1565, 0.961], ["O", 0.1021, 0.8566, 0.7686], ["O", 0.9843, 0.4997, 0.6557], ["O", 0.9617, 0.8402, 0.8276], ["Ho", 0.2126, 0.5144, 0.9259], ["Tb", 0.4008, 0.1558, 0.8603], ["Ho", 0.6037, 0.219, 0.7436], ["Ho", 0.5642, 0.8832, 0.9283], ["O", 0.1323, 0.2742, 0.6519], ["O", 0.8044, 0.183, 0.6513], ["O", 0.6859, 0.1098, 0.9104], ["O", 0.6204, 0.5744, 0.709], ["O", 0.1559, 0.8144, 0.9587], ["O", 0.2885, 0.9558, 0.8359], ["Tb", 0.7927, 0.8609, 0.803], ["Tb", 0.2231, 0.5423, 0.8023], ["O", 0.1652, 0.1113, 0.7181], ["O", 0.1479, 0.6437, 0.8359], ["Ho", 0.9916, 0.6543, 0.931], ["O", 0.6791, 0.3065, 0.9596], ["O", 0.2727, 0.6222, 0.6508], ["O", 0.9386, 0.2744, 0.7039], ["Ho", 0.3534, 0.3331, 0.9296], ["Tb", 0.851, 0.3109, 0.9342], ["Ho", 0.5131, 0.6728, 0.7397], ["Ho", 0.486, 0.6329, 0.8732], ["O", 0.6329, 0.3483, 0.654], ["O", 0.6986, 0.8721, 0.6498], ["O", 0.3403, 0.1882, 0.655], ["O", 0.4857, 0.9706, 0.9606], ["Tb", 0.9714, 0.6514, 0.8106], ["O", 0.4716, 0.4881, 0.7644], ["O", 0.5962, 0.8244, 0.7037], ["Ho", 0.767, 0.0492, 0.688], ["O", 0.8327, 0.6521, 0.9595], ["O", 0.5202, 0.5776, 0.6513], ["O", 0.6597, 0.8295, 0.9631], ["O", 0.0507, 0.347, 0.8334], ["O", 0.7544, 0.5395, 0.7911], ["Ho", 0.669, 0.6706, 0.9381], ["O", 0.3211, 0.4433, 0.707], ["O", 0.8674, 0.6844, 0.6519], ["O", 0.8012, 0.2599, 0.7755], ["Ho", 0.7917, 0.34, 0.6798], ["O", 0.9942, 0.0419, 0.7813], ["Ho", 0.8545, 0.827, 0.8729], ["O", 0.9251, 0.7353, 0.7134], ["Ho", 0.9701, 0.4016, 0.7445], ["O", 0.7436, 0.8738, 0.9082], ["O", 0.2341, 0.1825, 0.8377], ["O", 0.3432, 0.9944, 0.8993], ["Ho", 0.4082, 0.0585, 0.6839], ["O", 0.152, 0.9062, 0.6521], ["Ho", 0.0109, 0.4746, 0.8675], ["Tb", 0.7573, 0.5828, 0.7441], ["O", 0.1612, 0.1509, 0.9078], ["O", 0.2622, 0.8697, 0.7052], ["Ho", 0.1708, 0.9797, 0.9296], ["O", 0.9164, 0.0545, 0.8709], ["O", 0.1248, 0.353, 0.7679], ["O", 0.3807, 0.546, 0.8306], ["O", 0.4747, 0.9579, 0.6516], ["Ho", 0.1188, 0.0879, 0.6732], ["Ho", 0.6855, 0.4394, 0.8776], ["Ho", 0.1303, 0.2497, 0.868], ["O", 0.2027, 0.36, 0.9578], ["Ho", 0.0605, 0.7144, 0.6807], ["O", 0.497, 0.8416, 0.8733], ["Ho", 0.9919, 0.9338, 0.7396], ["Tb", 0.1603, 0.005, 0.8086], ["O", 0.3421, 0.1566, 0.9574], ["Tb", 0.9352, 0.0759, 0.9246], ["O", 0.8623, 0.47, 0.9026], ["O", 0.669, 0.7126, 0.8376], ["O", 0.4984, 0.294, 0.9015], ["O", 0.9095, 0.9652, 0.6933]]}, "definitions": "The barrier for holes is the channel's valence edge less the insulator's, and that for electrons is the insulator's conduction edge less the channel's. By our own rule, the glass's valence edge passes over one filled level for every 20 anions, which in oxides usually puts it 0.2 to 0.7 eV under the highest, and with nitrogen can put it further. Its conduction edge passes over up to as many empty levels that are spread over fewer than ten atoms.", "run_times": ["r²SCAN and HSE06 on the channel's crystal in our DFT code (4 atoms): 11 s on 16 vCPUs (Intel Xeon).", "melt, quench and vibrations of the glass with PET-MAD, 6 runs (100 atoms): 1,574 to 2,303 s each on 4 vCPUs (AMD EPYC).", "r²SCAN relaxation of the glass in our DFT code, 6 runs (100 atoms): 156 to 821 s each on 16 vCPUs (Intel Xeon).", "levels of the glass in our DFT code, once with HSE06 and twice with dielectric-dependent PBE0, 6 runs (100 atoms): 279 to 412 s each on 16 vCPUs (Intel Xeon).", "melt and quench of the insulator on the channel with PET-MAD, 10 runs (277 atoms): 1,018 to 1,668 s each on 16 vCPUs (AMD EPYC, Intel Xeon).", "r²SCAN relaxation of the stack in our DFT code, 10 runs (367 atoms): 506 to 713 s each on 16 vCPUs (Intel Xeon)."]}